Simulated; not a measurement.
{"formula": "Rb5EuMo4O16", "space_group": "P2/m", "property": "band gap", "method": {"name": "HSE06, without phonons or spin–orbit coupling", "program": "dft", "known_error": "We have no test on trivalent europium, whose empty 4f level may set the gap, and in our tests on three chalcogenides of divalent europium, whose gaps start from 4f levels, HSE06 was 1 to 1.5 eV narrower than the measured gap."}, "notes": ["HSE06 with spin–orbit coupling isn't set up here for magnets.", "Spin–orbit coupling, which is left out, splits a partly filled f shell, and may change this gap markedly.", "Coordinates of k are in the reciprocal axes of the conventional cell.", "The remaining notes are on the crystal's structure and ground state.", "r²SCAN puts Eu's filled 4f levels too high, which narrows the gap of a compound of divalent Eu or closes it, and its volume can be 5% too small. It also binds trivalent Eu too weakly, by about 0.6 eV for each Eu atom beyond its usual error, in our test against measurement.", "r²SCAN can choose the wrong magnetic order, or give one to a crystal that really has none."], "caution": "The crystal's structure or ground state is in some doubt; see the notes after the results.", "values": {"band_gap_eV": 3.06, "gap_type": "direct", "valence_top_at": "zone-boundary point k = (0.5, 0, −0.5)", "conduction_bottom_at": "zone-boundary point k = (0.5, 0, −0.5)", "least_direct_gap_eV": 3.06, "band_gap_with_spin_orbit_eV": null}, "structure": {"cell": {"a": 8.059, "b": 6.142, "c": 9.877, "beta": 107.04}, "sites": [["Rb", "1a", 0, 0, 0], ["Rb", "2m", 0.4136, 0, 0.8085], ["Rb", "2n", 0.1441, 0.5, 0.7068], ["Eu", "1h", 0.5, 0.5, 0.5], ["Mo", "2m", 0.1996, 0, 0.4054], ["Mo", "2n", 0.2907, 0.5, 0.1019], ["O", "2m", 0.0279, 0, 0.6588], ["O", "2m", 0.2791, 0, 0.261], ["O", "2n", 0.1025, 0.5, 0.1555], ["O", "2n", 0.4769, 0.5, 0.2614], ["O", "4o", 0.2845, 0.2417, 0.5055], ["O", "4o", 0.295, 0.2711, -0.0034]], "relaxed_in": "r²SCAN", "starting_structure": "a guess, made by putting other elements into another crystal's structure, and relaxing or resizing it with learned potentials"}, "ground_state": {"method": "r²SCAN", "program": "dft", "energy_above_hull_meV_per_atom": 0, "band_gap_eV": 0.69, "magnetic_order": "ferromagnetic", "kind_of_order_is_decided_in_this_method": false}, "notes_on_the_results": {"notes": ["Both edges belong to the majority spin.", "The conduction bands are as low at the zone-boundary point k = (0, 0, 0.5), to within 0.01 eV.", "The remaining notes are on the crystal's structure and ground state.", "Its Eu has a moment of about 6 μB, which marks it as trivalent, or nearly so. The real trivalent ion has no moment in its ground state, since its orbital moment, which is left out here, cancels its spin. r²SCAN also puts its one empty majority-spin 4f level at or just above the Fermi level, which closes any real gap or makes it far too narrow.", "The magnetic order is undecided, since the lowest states are too close to rank with confidence."]}, "run_times": {"this_property": ["HSE06 single point with band energies (26 atoms, 18 k-points, bands at 6 k-points, spin-polarised): 74 s on 16 vCPUs (Intel Xeon)."]}}